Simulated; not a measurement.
{"formula": "ErSb2O4Cl", "space_group": "P4/mmm", "property": "refractive index and optical absorption", "method": {"name": "r²SCAN by independent particles, moved to HSE06's gap, without excitons, local fields, phonons or spin–orbit coupling", "program": "our DFT code", "known_error": "We have no test with 4f electrons held in the core, and in our tests on 54 other crystals with direct gaps over 1.2 eV, it missed the refractive index measured below the gap by 3% on average."}, "notes": ["If p, d or f levels of Sb form a band edge, spin–orbit coupling mixes them, which can shrink the spread between polarisations. The 4f electrons of Er are held in the core, so every transition from or to them is missing, and the real crystal can absorb light below these onsets.", "The onsets share the error of HSE06's gap. In our tests on six semiconductors with 4f electrons in the core, HSE06's gap was narrower than the measured one, mostly an edge of absorption, by 0.35 eV on average and by up to 0.6.", "The remaining notes are on the crystal's structure and ground state.", "Er is calculated as trivalent, with its 4f electrons held in the core, so their moment and levels are left out. Its PAW file is pslibrary's, regenerated with an added f projector that was set by agreement with VASP.", "The gap in r²SCAN is typically 20 to 30% too narrow, by our tests.", "The ground state's values with spin–orbit coupling are our DFT code's without it, plus the changes that VASP finds in r²SCAN, since our DFT code can't add it with our PAW files that hold 4f electrons in the core."], "structure": {"cell": {"a": 3.754, "c": 8.761}, "sites": [["Er", "1a", 0, 0, 0], ["Sb", "2h", 0.5, 0.5, 0.2769], ["O", "4i", 0, 0.5, 0.157], ["Cl", "1b", 0, 0, 0.5]], "relaxed_in": "r²SCAN", "starting_structure": "a calculated one from the Open Quantum Materials Database"}, "values": {"refractive_index_at_long_wavelengths": 2.3, "electronic_permittivity": 5.29, "refractive_index_at_589_nm": 2.42, "refractive_index_at_589_nm_by_polarisation": {"across c": 2.44, "along c": 2.38}, "birefringence_at_long_wavelengths": 0.098, "birefringence_at_589_nm": 0.058, "abbe_number": null, "onset_of_direct_absorption_at_1_per_μm_eV": 2.5, "onset_above_band_gap_eV": 0.74, "onset_of_direct_absorption_at_10_per_μm_eV": 4.01, "direct_absorption_at_589_nm_per_μm": 0, "efficiency_of_an_ideal_solar_cell_0.5_μm_thick_by_direct_absorption_percent": 7.5}, "ground_state": {"method": "r²SCAN", "program": "our DFT code", "energy_above_hull_meV_per_atom": 0, "magnetic_order_without_4f_moments": "none"}, "notes_on_the_results": {"notes": ["Every transition is moved up by 0.55 eV, which makes the least direct gap 2.46 eV, as in HSE06. The band gap in HSE06 is 1.76 eV, and without phonons nothing is absorbed between the two.", "The transition across r²SCAN's least direct gap, at Γ, is allowed: its Kane energy 2|p|²/m is 1.52 eV, as a mean over polarisations (0.00 across c and 4.6 along c).", "Some polarisation reaches 1 per μm at 2.46 eV, and at 3.70 eV all of them do, a spread of 1.23 eV. By axis, it is first reached at 3.70 eV across c and 2.46 eV along c.", "Up to 9 eV, the mean ε₂, smoothed by 0.1 eV, has peaks of 5.0 at 4.5 eV and 11 at 6.5 eV.", "The mean index rises by 0.1331 from 656 to 486 nm, for an Abbe number of 10.7, which doesn't count, since the crystal absorbs at or near those wavelengths.", "Sunlight (AM1.5G) offers 20.6 mA/cm² above the band gap of 1.76 eV, of which a film 500 nm thick on a mirror, with no reflection at its front, absorbs 5.7 by direct transitions. With only the radiative loss of a perfect absorber with that gap, a film's efficiency would be 7.5%. With so indirect a gap a real film also absorbs with a phonon's help, as silicon does, and could be far more efficient."]}, "run_times": {"this_property": ["Our DFT code, HSE06 single point with band energies (8 atoms, 147 k-points, bands at 3 k-points): 62 s on 16 vCPUs (Intel Xeon).", "Our DFT code, r²SCAN single point with independent-particle optics (8 atoms, 128 k-points, 68 bands, k·p interpolation between the k-points): 39 s on 4 vCPUs (Intel Xeon).", "Our DFT code, r²SCAN single point with independent-particle optics (8 atoms, 128 k-points, 1 k-point for the optics, 18 empty bands): 11 s on 4 vCPUs (Intel Xeon).", "Together these used 20 vCPU-minutes."]}}